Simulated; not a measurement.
{"material": "amorphous Al₀.₈Mg₀.₂O₁.₄ on GaN", "family": "amorphous insulators on GaN and silicon carbide", "design": {"channel": "GaN", "host": "Al", "guest": "Mg", "share": 0.2, "nitrogen": 0}, "what": "one periodic stack of amorphous Al₀.₈Mg₀.₂O₁.₄ and GaN(0001), with two interfaces", "formula": "Al44Ga120Mg11H18N120O86", "method": "Quenched from the melt with the learned potential PET-MAD, and partly relaxed in r²SCAN with the channel's inner planes held. The barriers use this stack's line-up, HSE06 edges for the channel, and dielectric-dependent PBE0 edges for the vibrating glass. The channel is two mirrored halves, whose backs are capped with hydrogen and face each other across a gap.", "check_against_measurements": {"summary": "Barriers for holes were compared with 18 photoemission values from three groups, mostly of simple oxides on GaN. A change of insulator within one group's values was 0.63 eV off, against 1.03 eV for predicting no change, but among the metal oxides alone it was hardly better than predicting no change. Barriers for electrons failed the same check (1.6 eV off, no better than no change), and oxynitrides, the interface's own dipole and the other properties are unchecked.", "properties": {"barrier for holes": {"bar": "missed, with an error in a change of 0.63 eV, where 0.5 was allowed and predicting no change gives 1.03", "least_change_taken_as_resolved": "0.65 eV"}}, "failed": {"barrier for electrons": "an error in a change of 1.63 eV, against a bar of 0.50 and 1.60 for predicting no change"}}, "known_limit": "Against 12 measured cases on GaN and SiC, ten of this method's conduction edges were within about 0.8 eV, as often high as low. MgO's was about 3 eV too low, and that of an oxide of Al and Ti 1.5 eV too high. So a change in the barrier for electrons between insulators was no better than predicting none.", "caveats": ["By our own rule, a cell is partly crystallised if its cations' strongest Bragg peak is over half a perfect crystal's. Glassy ones have 0.15 to 0.4 of it, and some lie between.", "The hybrid's gaps of these glasses can miss those of real films by about 2 eV either way. Silica's is 9.9 eV against a measured 8.9 (Afanas'ev and Stesmans, 2000), and MgO's barriers on GaN are 2.3 eV for holes and 0.1 for electrons, against a measured 1.2 and 2.8 (Supardan and colleagues, 2019)."], "against_photoemission": "This very pair wasn't compared. In the check's Al₂O₃ on GaN, the insulator's conduction edge over the channel's valence edge is 0.13 eV above the median of 3 series of measurements (whose values span 0.8 eV), and the barrier for holes is within 0.1 eV of the median of 2 series of measurements (whose values span 0.8 eV). This design may miss by another amount.", "quench_ps": 13.8, "partly_crystallised": false, "strongest_bragg_peak_of_the_cations": 0.184, "barriers_ev": {"electrons": 2.877, "holes": 0.952}, "r2scan_gap_at_one_k_point_ev": 1.523, "largest_force_left_ev_angstrom": 0.12, "structure_from_learned_potential": {"lattice_angstrom": [[9.567, 5.524, 0.0], [-9.567, 5.524, 0.0], [0.0, 0.0, 45.619]], "sites_fractional": [["Ga", 0.0041, 0.5017, 0.6139], ["Ga", 0.1684, 0.8388, 0.6129], ["Ga", 0.9993, 0.9995, 0.6139], ["Ga", 0.1731, 0.3363, 0.615], ["Ga", 0.3383, 0.6686, 0.6135], ["Ga", 0.3437, 0.1725, 0.6137], ["Ga", 0.5055, 0.5026, 0.6146], ["Ga", 0.6698, 0.839, 0.616], ["Ga", 0.4963, 0.9929, 0.6163], ["Ga", 0.6696, 0.3336, 0.6149], ["Ga", 0.8322, 0.6671, 0.6135], ["Ga", 0.8357, 0.1686, 0.6139], ["N", 0.1689, 0.6702, 0.6013], ["N", 0.3366, 0.0025, 0.6002], ["N", 0.1707, 0.1672, 0.6025], ["N", 0.3382, 0.5012, 0.6005], ["N", 0.5029, 0.834, 0.6006], ["N", 0.5068, 0.3375, 0.5999], ["N", 0.6687, 0.6723, 0.6009], ["N", 0.8363, 0.004, 0.6003], ["N", 0.6643, 0.1626, 0.602], ["N", 0.8367, 0.5012, 0.6012], ["N", 0.9992, 0.8333, 0.6], ["N", 0.0045, 0.3346, 0.6007], ["Ga", 0.167, 0.6671, 0.5579], ["Ga", 0.3345, 0.0006, 0.5577], ["Ga", 0.1672, 0.1668, 0.5584], ["Ga", 0.3343, 0.5001, 0.5579], ["Ga", 0.5009, 0.834, 0.558], ["Ga", 0.5012, 0.3342, 0.5576], ["Ga", 0.6665, 0.6678, 0.5581], ["Ga", 0.8331, 0.0, 0.5578], ["Ga", 0.6656, 0.1655, 0.5585], ["Ga", 0.8336, 0.5, 0.5579], ["Ga", 0.9997, 0.8333, 0.5574], ["Ga", 0.0007, 0.3332, 0.5578], ["N", 0.0, 0.5, 0.5441], ["N", 0.1667, 0.8333, 0.5441], ["N", 0.0, 0.0, 0.5441], ["N", 0.1667, 0.3333, 0.5441], ["N", 0.3333, 0.6667, 0.5441], ["N", 0.3333, 0.1667, 0.5441], ["N", 0.5, 0.5, 0.5441], ["N", 0.6667, 0.8333, 0.5441], ["N", 0.5, 0.0, 0.5441], ["N", 0.6667, 0.3333, 0.5441], ["N", 0.8333, 0.6667, 0.5441], ["N", 0.8333, 0.1667, 0.5441], ["Ga", 0.0, 0.5, 0.5012], ["Ga", 0.1667, 0.8333, 0.5012], ["Ga", 0.0, 0.0, 0.5012], ["Ga", 0.1667, 0.3333, 0.5012], ["Ga", 0.3333, 0.6667, 0.5012], ["Ga", 0.3333, 0.1667, 0.5012], ["Ga", 0.5, 0.5, 0.5012], ["Ga", 0.6667, 0.8333, 0.5012], ["Ga", 0.5, 0.0, 0.5012], ["Ga", 0.6667, 0.3333, 0.5012], ["Ga", 0.8333, 0.6667, 0.5012], ["Ga", 0.8333, 0.1667, 0.5012], ["N", 0.1667, 0.6667, 0.4872], ["N", 0.3333, 1.0, 0.4872], ["N", 0.1667, 0.1667, 0.4872], ["N", 0.3333, 0.5, 0.4872], ["N", 0.5, 0.8333, 0.4872], ["N", 0.5, 0.3333, 0.4872], ["N", 0.6667, 0.6667, 0.4872], ["N", 0.8333, 1.0, 0.4872], ["N", 0.6667, 0.1667, 0.4872], ["N", 0.8333, 0.5, 0.4872], ["N", 0.0, 0.8333, 0.4872], ["N", 1.0, 0.3333, 0.4872], ["Ga", 0.1667, 0.6667, 0.4443], ["Ga", 0.3333, 1.0, 0.4443], ["Ga", 0.1667, 0.1667, 0.4443], ["Ga", 0.3333, 0.5, 0.4443], ["Ga", 0.5, 0.8333, 0.4443], ["Ga", 0.5, 0.3333, 0.4443], ["Ga", 0.6667, 0.6667, 0.4443], ["Ga", 0.8333, 1.0, 0.4443], ["Ga", 0.6667, 0.1667, 0.4443], ["Ga", 0.8333, 0.5, 0.4443], ["Ga", 0.0, 0.8333, 0.4443], ["Ga", 1.0, 0.3333, 0.4443], ["N", 0.0, 0.5, 0.4302], ["N", 0.1667, 0.8333, 0.4302], ["N", 0.0, 0.0, 0.4302], ["N", 0.1667, 0.3333, 0.4302], ["N", 0.3333, 0.6667, 0.4302], ["N", 0.3333, 0.1667, 0.4302], ["N", 0.5, 0.5, 0.4302], ["N", 0.6667, 0.8333, 0.4302], ["N", 0.5, 0.0, 0.4302], ["N", 0.6667, 0.3333, 0.4302], ["N", 0.8333, 0.6667, 0.4302], ["N", 0.8333, 0.1667, 0.4302], ["Ga", 0.0, 0.5, 0.3873], ["Ga", 0.1667, 0.8333, 0.3873], ["Ga", 0.0, 0.0, 0.3873], ["Ga", 0.1667, 0.3333, 0.3873], ["Ga", 0.3333, 0.6667, 0.3873], ["Ga", 0.3333, 0.1667, 0.3873], ["Ga", 0.5, 0.5, 0.3873], ["Ga", 0.6667, 0.8333, 0.3873], ["Ga", 0.5, 0.0, 0.3873], ["Ga", 0.6667, 0.3333, 0.3873], ["Ga", 0.8333, 0.6667, 0.3873], ["Ga", 0.8333, 0.1667, 0.3873], ["N", 0.1667, 0.6667, 0.3733], ["N", 0.3333, 1.0, 0.3733], ["N", 0.1667, 0.1667, 0.3733], ["N", 0.3333, 0.5, 0.3733], ["N", 0.5, 0.8333, 0.3733], ["N", 0.5, 0.3333, 0.3733], ["N", 0.6667, 0.6667, 0.3733], ["N", 0.8333, 1.0, 0.3733], ["N", 0.6667, 0.1667, 0.3733], ["N", 0.8333, 0.5, 0.3733], ["N", 0.0, 0.8333, 0.3733], ["N", 1.0, 0.3333, 0.3733], ["H", 0.3333, 1.0, 0.3509], ["H", 0.1667, 0.1667, 0.3509], ["H", 0.3333, 0.5, 0.3509], ["H", 0.5, 0.8333, 0.3509], ["H", 0.6667, 0.6667, 0.3509], ["H", 0.6667, 0.1667, 0.3509], ["H", 0.8333, 0.5, 0.3509], ["H", 0.0, 0.8333, 0.3509], ["H", 1.0, 0.3333, 0.3509], ["Ga", 0.0009, 0.5009, 0.0], ["Ga", 0.1691, 0.8324, 0.0011], ["Ga", 0.0001, 0.9979, 0.9993], ["Ga", 0.1693, 0.3355, 0.0017], ["Ga", 0.339, 0.6667, 0.0028], ["Ga", 0.3308, 0.1613, 0.9998], ["Ga", 0.5052, 0.4995, 0.0002], ["Ga", 0.6728, 0.8371, 0.001], ["Ga", 0.5019, 0.9981, 0.0038], ["Ga", 0.663, 0.3302, 0.9972], ["Ga", 0.8323, 0.668, 0.998], ["Ga", 0.8401, 0.1671, 0.9996], ["N", 0.1693, 0.6654, 0.0139], ["N", 0.3337, 0.9984, 0.0154], ["N", 0.1676, 0.1667, 0.0133], ["N", 0.3385, 0.499, 0.0148], ["N", 0.5036, 0.8332, 0.016], ["N", 0.4988, 0.3293, 0.0133], ["N", 0.6667, 0.6671, 0.0141], ["N", 0.8388, 0.0023, 0.0148], ["N", 0.6719, 0.1697, 0.0128], ["N", 0.8302, 0.4971, 0.0119], ["N", 0.0002, 0.8306, 0.0139], ["N", 0.0029, 0.3368, 0.0146], ["Ga", 0.1667, 0.6665, 0.0572], ["Ga", 0.3328, 0.9998, 0.0577], ["Ga", 0.1666, 0.1662, 0.0567], ["Ga", 0.3344, 0.4996, 0.0575], ["Ga", 0.501, 0.8332, 0.0581], ["Ga", 0.5001, 0.3326, 0.0566], ["Ga", 0.6669, 0.6668, 0.0568], ["Ga", 0.8345, 0.0006, 0.0571], ["Ga", 0.6686, 0.1685, 0.0566], ["Ga", 0.8324, 0.4996, 0.0559], ["Ga", 0.9993, 0.8327, 0.0566], ["Ga", 0.0002, 0.3339, 0.0571], ["N", 0.0, 0.5, 0.071], ["N", 0.1667, 0.8333, 0.071], ["N", 0.0, 0.0, 0.071], ["N", 0.1667, 0.3333, 0.071], ["N", 0.3333, 0.6667, 0.071], ["N", 0.3333, 0.1667, 0.071], ["N", 0.5, 0.5, 0.071], ["N", 0.6667, 0.8333, 0.071], ["N", 0.5, 0.0, 0.071], ["N", 0.6667, 0.3333, 0.071], ["N", 0.8333, 0.6667, 0.071], ["N", 0.8333, 0.1667, 0.071], ["Ga", 0.0, 0.5, 0.1139], ["Ga", 0.1667, 0.8333, 0.1139], ["Ga", 0.0, 0.0, 0.1139], ["Ga", 0.1667, 0.3333, 0.1139], ["Ga", 0.3333, 0.6667, 0.1139], ["Ga", 0.3333, 0.1667, 0.1139], ["Ga", 0.5, 0.5, 0.1139], ["Ga", 0.6667, 0.8333, 0.1139], ["Ga", 0.5, 0.0, 0.1139], ["Ga", 0.6667, 0.3333, 0.1139], ["Ga", 0.8333, 0.6667, 0.1139], ["Ga", 0.8333, 0.1667, 0.1139], ["N", 0.1667, 0.6667, 0.1279], ["N", 0.3333, 1.0, 0.1279], ["N", 0.1667, 0.1667, 0.1279], ["N", 0.3333, 0.5, 0.1279], ["N", 0.5, 0.8333, 0.1279], ["N", 0.5, 0.3333, 0.1279], ["N", 0.6667, 0.6667, 0.1279], ["N", 0.8333, 1.0, 0.1279], ["N", 0.6667, 0.1667, 0.1279], ["N", 0.8333, 0.5, 0.1279], ["N", 0.0, 0.8333, 0.1279], ["N", 1.0, 0.3333, 0.1279], ["Ga", 0.1667, 0.6667, 0.1708], ["Ga", 0.3333, 1.0, 0.1708], ["Ga", 0.1667, 0.1667, 0.1708], ["Ga", 0.3333, 0.5, 0.1708], ["Ga", 0.5, 0.8333, 0.1708], ["Ga", 0.5, 0.3333, 0.1708], ["Ga", 0.6667, 0.6667, 0.1708], ["Ga", 0.8333, 1.0, 0.1708], ["Ga", 0.6667, 0.1667, 0.1708], ["Ga", 0.8333, 0.5, 0.1708], ["Ga", 0.0, 0.8333, 0.1708], ["Ga", 1.0, 0.3333, 0.1708], ["N", 0.0, 0.5, 0.1848], ["N", 0.1667, 0.8333, 0.1848], ["N", 0.0, 0.0, 0.1848], ["N", 0.1667, 0.3333, 0.1848], ["N", 0.3333, 0.6667, 0.1848], ["N", 0.3333, 0.1667, 0.1848], ["N", 0.5, 0.5, 0.1848], ["N", 0.6667, 0.8333, 0.1848], ["N", 0.5, 0.0, 0.1848], ["N", 0.6667, 0.3333, 0.1848], ["N", 0.8333, 0.6667, 0.1848], ["N", 0.8333, 0.1667, 0.1848], ["Ga", 0.0, 0.5, 0.2277], ["Ga", 0.1667, 0.8333, 0.2277], ["Ga", 0.0, 0.0, 0.2277], ["Ga", 0.1667, 0.3333, 0.2277], ["Ga", 0.3333, 0.6667, 0.2277], ["Ga", 0.3333, 0.1667, 0.2277], ["Ga", 0.5, 0.5, 0.2277], ["Ga", 0.6667, 0.8333, 0.2277], ["Ga", 0.5, 0.0, 0.2277], ["Ga", 0.6667, 0.3333, 0.2277], ["Ga", 0.8333, 0.6667, 0.2277], ["Ga", 0.8333, 0.1667, 0.2277], ["N", 0.1667, 0.6667, 0.2418], ["N", 0.3333, 1.0, 0.2418], ["N", 0.1667, 0.1667, 0.2418], ["N", 0.3333, 0.5, 0.2418], ["N", 0.5, 0.8333, 0.2418], ["N", 0.5, 0.3333, 0.2418], ["N", 0.6667, 0.6667, 0.2418], ["N", 0.8333, 1.0, 0.2418], ["N", 0.6667, 0.1667, 0.2418], ["N", 0.8333, 0.5, 0.2418], ["N", 0.0, 0.8333, 0.2418], ["N", 1.0, 0.3333, 0.2418], ["H", 0.3333, 1.0, 0.2641], ["H", 0.1667, 0.1667, 0.2641], ["H", 0.3333, 0.5, 0.2641], ["H", 0.5, 0.8333, 0.2641], ["H", 0.6667, 0.6667, 0.2641], ["H", 0.6667, 0.1667, 0.2641], ["H", 0.8333, 0.5, 0.2641], ["H", 0.0, 0.8333, 0.2641], ["H", 1.0, 0.3333, 0.2641], ["O", 0.8297, 0.8587, 0.9083], ["Al", 0.64, 0.8435, 0.7174], ["O", 0.6132, 0.0233, 0.8042], ["O", 0.9479, 0.3853, 0.7971], ["Al", 0.5794, 0.0042, 0.8951], ["O", 0.192, 0.6604, 0.8005], ["Al", 0.4725, 0.1181, 0.9453], ["Al", 0.1702, 0.1172, 0.8762], ["Al", 0.6826, 0.6209, 0.6765], ["O", 0.0073, 0.7829, 0.7043], ["O", 0.4876, 0.7544, 0.8131], ["O", 0.3485, 0.9319, 0.8106], ["O", 0.3925, 0.1801, 0.6535], ["O", 0.1583, 0.8855, 0.6526], ["Al", 0.8351, 0.0159, 0.6703], ["Mg", 0.1038, 0.2974, 0.8458], ["Al", 0.031, 0.5587, 0.7831], ["O", 0.919, 0.4631, 0.894], ["O", 0.468, 0.3359, 0.903], ["Al", 0.5137, 0.8427, 0.949], ["O", 0.0167, 0.5042, 0.9584], ["O", 0.2575, 0.2935, 0.8671], ["O", 0.8115, 0.5033, 0.8442], ["O", 0.1722, 0.4388, 0.7049], ["Al", 0.2146, 0.6576, 0.8389], ["O", 0.3928, 0.2079, 0.8053], ["Al", 0.0918, 0.4982, 0.891], ["Al", 0.1216, 0.975, 0.7665], ["Al", 0.9482, 0.6801, 0.8347], ["O", 0.0032, 0.7366, 0.9165], ["O", 0.4075, 0.5316, 0.7583], ["Al", 0.4803, 0.9064, 0.8295], ["Al", 0.3281, 0.01, 0.6682], ["O", 0.117, 0.9646, 0.8037], ["Al", 0.8658, 0.9006, 0.8702], ["Al", 0.2782, 0.0411, 0.8201], ["O", 0.0096, 0.4761, 0.6553], ["O", 0.5446, 0.2095, 0.7055], ["O", 0.4933, 0.9848, 0.9632], ["O", 0.4453, 0.0802, 0.7546], ["O", 0.1844, 0.3798, 0.9613], ["O", 0.6455, 0.4777, 0.699], ["O", 0.5442, 0.9379, 0.7063], ["Al", 0.5308, 0.3269, 0.6769], ["O", 0.2861, 0.0031, 0.7052], ["Al", 0.7078, 0.0214, 0.7744], ["O", 0.0733, 0.1466, 0.6971], ["O", 0.8669, 0.2599, 0.8486], ["O", 0.8658, 0.0895, 0.7946], ["Al", 0.3802, 0.1755, 0.7295], ["Mg", 0.7611, 0.0573, 0.8346], ["Al", 0.5628, 0.0796, 0.7269], ["Al", 0.5916, 0.7012, 0.8335], ["O", 0.9293, 0.7928, 0.8583], ["O", 0.7578, 0.1009, 0.9054], ["Al", 0.3482, 0.5101, 0.9469], ["O", 0.71, 0.1397, 0.7484], ["O", 0.5183, 0.8407, 0.9116], ["Al", 0.0135, 0.3837, 0.7274], ["O", 0.4791, 0.6893, 0.7037], ["Mg", 0.3128, 0.3148, 0.7821], ["O", 0.4322, 0.9406, 0.6552], ["Al", 0.0208, 0.3457, 0.9457], ["O", 0.9642, 0.9284, 0.746], ["O", 0.162, 0.8259, 0.9601], ["O", 0.8112, 0.0027, 0.7084], ["O", 0.7934, 0.6492, 0.9596], ["O", 0.0968, 0.7035, 0.8526], ["O", 0.9592, 0.9695, 0.6544], ["Al", 0.8381, 0.7171, 0.9241], ["O", 0.8906, 0.1885, 0.9607], ["O", 0.6838, 0.3369, 0.7985], ["O", 0.8677, 0.3625, 0.7073], ["O", 0.0796, 0.5353, 0.7479], ["O", 0.2311, 0.1461, 0.7519], ["Al", 0.8329, 0.2666, 0.8879], ["O", 0.7165, 0.5483, 0.9083], ["O", 0.3829, 0.6743, 0.9625], ["O", 0.8402, 0.6858, 0.6546], ["O", 0.1994, 0.3708, 0.655], ["Al", 0.5811, 0.4264, 0.9332], ["O", 0.4997, 0.5848, 0.8622], ["O", 0.4854, 0.4786, 0.9585], ["Al", 0.9922, 0.837, 0.6686], ["O", 0.5442, 0.4936, 0.6534], ["Mg", 0.4726, 0.1786, 0.8781], ["O", 0.1964, 0.6451, 0.9123], ["Al", 0.9735, 0.0814, 0.7283], ["O", 0.1736, 0.8441, 0.7555], ["Al", 0.1801, 0.8243, 0.717], ["Al", 0.403, 0.4319, 0.8831], ["Al", 0.1468, 0.9753, 0.9437], ["Al", 0.5246, 0.221, 0.7816], ["O", 0.6766, 0.2873, 0.8816], ["Al", 0.8435, 0.3312, 0.6698], ["Al", 0.8677, 0.7529, 0.7304], ["O", 0.6029, 0.2987, 0.9557], ["Mg", 0.3982, 0.6822, 0.8874], ["Al", 0.0901, 0.6691, 0.9372], ["O", 0.0059, 0.2411, 0.747], ["O", 0.6223, 0.6342, 0.8005], ["Mg", 0.8355, 0.0083, 0.935], ["O", 0.9329, 0.6316, 0.7975], ["O", 0.0017, 0.0776, 0.8643], ["O", 0.6566, 0.8504, 0.757], ["O", 0.5208, 0.3377, 0.7532], ["Al", 0.1792, 0.518, 0.6699], ["O", 0.1544, 0.3044, 0.8038], ["O", 0.6764, 0.8774, 0.9621], ["Al", 0.9982, 0.2563, 0.7866], ["O", 0.3735, 0.3141, 0.7021], ["Mg", 0.7202, 0.4023, 0.7282], ["O", 0.6773, 0.8713, 0.6556], ["O", 0.4679, 0.063, 0.9102], ["O", 0.1641, 0.4968, 0.857], ["O", 0.7383, 0.7464, 0.7057], ["O", 0.327, 0.6593, 0.6538], ["Al", 0.4229, 0.7979, 0.6823], ["Al", 0.509, 0.7009, 0.7774], ["O", 0.0079, 0.989, 0.9592], ["O", 0.3657, 0.779, 0.8562], ["Mg", 0.1145, 0.8434, 0.881], ["Mg", 0.3052, 0.6149, 0.733], ["O", 0.3944, 0.7699, 0.7602], ["O", 0.1566, 0.015, 0.907], ["O", 0.2756, 0.054, 0.8584], ["O", 0.3519, 0.5127, 0.9099], ["Mg", 0.5125, 0.4876, 0.7297], ["O", 0.5781, 0.0287, 0.8577], ["Mg", 0.7265, 0.5419, 0.7884], ["Al", 0.2157, 0.3036, 0.6899], ["Al", 0.8138, 0.3569, 0.8239], ["O", 0.2492, 0.7277, 0.7004], ["Al", 0.2941, 0.8212, 0.7796], ["O", 0.3162, 0.1101, 0.9595], ["O", 0.845, 0.176, 0.6558], ["O", 0.7903, 0.5916, 0.7475], ["Al", 0.7727, 0.469, 0.882], ["O", 0.0221, 0.3275, 0.9076], ["O", 0.7219, 0.8663, 0.8481], ["O", 0.6934, 0.3338, 0.6555]]}, "structure_after_r2scan": {"lattice_angstrom": [[9.567, 5.524, 0.0], [-9.567, 5.524, 0.0], [0.0, 0.0, 45.619]], "sites_fractional": [["Ga", 0.0014, 0.5008, 0.6144], ["Ga", 0.1658, 0.8365, 0.613], ["Ga", 0.9978, 0.9984, 0.6143], ["Ga", 0.17, 0.3373, 0.6158], ["Ga", 0.3365, 0.6674, 0.6138], ["Ga", 0.3401, 0.1709, 0.6136], ["Ga", 0.5027, 0.5015, 0.6147], ["Ga", 0.6702, 0.841, 0.617], ["Ga", 0.494, 0.9916, 0.6168], ["Ga", 0.6663, 0.3319, 0.6151], ["Ga", 0.8289, 0.6652, 0.6136], ["Ga", 0.8339, 0.1676, 0.6146], ["N", 0.1668, 0.6685, 0.6012], ["N", 0.3341, 0.001, 0.6002], ["N", 0.1684, 0.1677, 0.6026], ["N", 0.3359, 0.5003, 0.6005], ["N", 0.5017, 0.8333, 0.6009], ["N", 0.5043, 0.3361, 0.5999], ["N", 0.6665, 0.6722, 0.6011], ["N", 0.8361, 0.0045, 0.6003], ["N", 0.6625, 0.1615, 0.6022], ["N", 0.834, 0.4998, 0.6012], ["N", 0.9969, 0.8318, 0.6], ["N", 0.0018, 0.3344, 0.6008], ["Ga", 0.1666, 0.6668, 0.5581], ["Ga", 0.3343, 0.0004, 0.5579], ["Ga", 0.1668, 0.1671, 0.5587], ["Ga", 0.334, 0.4999, 0.5581], ["Ga", 0.501, 0.8339, 0.5585], ["Ga", 0.501, 0.3341, 0.5578], ["Ga", 0.6663, 0.6681, 0.5584], ["Ga", 0.8331, 0.0003, 0.5581], ["Ga", 0.6655, 0.1652, 0.5588], ["Ga", 0.8334, 0.4999, 0.5582], ["Ga", 0.9993, 0.8332, 0.5576], ["Ga", 0.0004, 0.3331, 0.5582], ["N", 0.0, 0.5, 0.5441], ["N", 0.1667, 0.8333, 0.5441], ["N", 0.0, 0.0, 0.5441], ["N", 0.1667, 0.3333, 0.5441], ["N", 0.3333, 0.6667, 0.5441], ["N", 0.3333, 0.1667, 0.5441], ["N", 0.5, 0.5, 0.5441], ["N", 0.6667, 0.8333, 0.5441], ["N", 0.5, 0.0, 0.5441], ["N", 0.6667, 0.3333, 0.5441], ["N", 0.8333, 0.6667, 0.5441], ["N", 0.8333, 0.1667, 0.5441], ["Ga", 0.0, 0.5, 0.5012], ["Ga", 0.1667, 0.8333, 0.5012], ["Ga", 0.0, 0.0, 0.5012], ["Ga", 0.1667, 0.3333, 0.5012], ["Ga", 0.3333, 0.6667, 0.5012], ["Ga", 0.3333, 0.1667, 0.5012], ["Ga", 0.5, 0.5, 0.5012], ["Ga", 0.6667, 0.8333, 0.5012], ["Ga", 0.5, 0.0, 0.5012], ["Ga", 0.6667, 0.3333, 0.5012], ["Ga", 0.8333, 0.6667, 0.5012], ["Ga", 0.8333, 0.1667, 0.5012], ["N", 0.1667, 0.6667, 0.4872], ["N", 0.3333, 1.0, 0.4872], ["N", 0.1667, 0.1667, 0.4872], ["N", 0.3333, 0.5, 0.4872], ["N", 0.5, 0.8333, 0.4872], ["N", 0.5, 0.3333, 0.4872], ["N", 0.6667, 0.6667, 0.4872], ["N", 0.8333, 1.0, 0.4872], ["N", 0.6667, 0.1667, 0.4872], ["N", 0.8333, 0.5, 0.4872], ["N", 0.0, 0.8333, 0.4872], ["N", 1.0, 0.3333, 0.4872], ["Ga", 0.1667, 0.6667, 0.4443], ["Ga", 0.3333, 1.0, 0.4443], ["Ga", 0.1667, 0.1667, 0.4443], ["Ga", 0.3333, 0.5, 0.4443], ["Ga", 0.5, 0.8333, 0.4443], ["Ga", 0.5, 0.3333, 0.4443], ["Ga", 0.6667, 0.6667, 0.4443], ["Ga", 0.8333, 1.0, 0.4443], ["Ga", 0.6667, 0.1667, 0.4443], ["Ga", 0.8333, 0.5, 0.4443], ["Ga", 0.0, 0.8333, 0.4443], ["Ga", 1.0, 0.3333, 0.4443], ["N", 0.0, 0.5, 0.4302], ["N", 0.1667, 0.8333, 0.4302], ["N", 0.0, 0.0, 0.4302], ["N", 0.1667, 0.3333, 0.4302], ["N", 0.3333, 0.6667, 0.4302], ["N", 0.3333, 0.1667, 0.4302], ["N", 0.5, 0.5, 0.4302], ["N", 0.6667, 0.8333, 0.4302], ["N", 0.5, 0.0, 0.4302], ["N", 0.6667, 0.3333, 0.4302], ["N", 0.8333, 0.6667, 0.4302], ["N", 0.8333, 0.1667, 0.4302], ["Ga", 0.0, 0.5, 0.3873], ["Ga", 0.1667, 0.8333, 0.3873], ["Ga", 0.0, 0.0, 0.3873], ["Ga", 0.1667, 0.3333, 0.3873], ["Ga", 0.3333, 0.6667, 0.3873], ["Ga", 0.3333, 0.1667, 0.3873], ["Ga", 0.5, 0.5, 0.3873], ["Ga", 0.6667, 0.8333, 0.3873], ["Ga", 0.5, 0.0, 0.3873], ["Ga", 0.6667, 0.3333, 0.3873], ["Ga", 0.8333, 0.6667, 0.3873], ["Ga", 0.8333, 0.1667, 0.3873], ["N", 0.1667, 0.6667, 0.3733], ["N", 0.3333, 1.0, 0.3733], ["N", 0.1667, 0.1667, 0.3733], ["N", 0.3333, 0.5, 0.3733], ["N", 0.5, 0.8333, 0.3733], ["N", 0.5, 0.3333, 0.3733], ["N", 0.6667, 0.6667, 0.3733], ["N", 0.8333, 1.0, 0.3733], ["N", 0.6667, 0.1667, 0.3733], ["N", 0.8333, 0.5, 0.3733], ["N", 0.0, 0.8333, 0.3733], ["N", 1.0, 0.3333, 0.3733], ["H", 0.3333, 1.0, 0.3509], ["H", 0.1667, 0.1667, 0.3509], ["H", 0.3333, 0.5, 0.3509], ["H", 0.5, 0.8333, 0.3509], ["H", 0.6667, 0.6667, 0.3509], ["H", 0.6667, 0.1667, 0.3509], ["H", 0.8333, 0.5, 0.3509], ["H", 0.0, 0.8333, 0.3509], ["H", 1.0, 0.3333, 0.3509], ["Ga", 0.998, 0.4998, 0.9999], ["Ga", 0.1668, 0.8317, 0.0008], ["Ga", 0.9975, 0.9972, 0.9993], ["Ga", 0.1662, 0.3348, 0.0014], ["Ga", 0.3365, 0.6661, 0.0028], ["Ga", 0.3279, 0.1606, 0.9997], ["Ga", 0.5024, 0.4989, 0.0], ["Ga", 0.6701, 0.8365, 0.0007], ["Ga", 0.4995, 0.9974, 0.0036], ["Ga", 0.6598, 0.3293, 0.9969], ["Ga", 0.8301, 0.6681, 0.9982], ["Ga", 0.8375, 0.1662, 0.9995], ["N", 0.167, 0.6648, 0.0139], ["N", 0.3316, 0.998, 0.0154], ["N", 0.1655, 0.1667, 0.0134], ["N", 0.3359, 0.4983, 0.0148], ["N", 0.5014, 0.8328, 0.016], ["N", 0.4964, 0.3288, 0.0133], ["N", 0.6642, 0.6667, 0.0142], ["N", 0.8362, 0.0014, 0.0148], ["N", 0.6695, 0.1692, 0.0128], ["N", 0.8277, 0.4964, 0.012], ["N", 0.9988, 0.8305, 0.0141], ["N", 0.0006, 0.3361, 0.0147], ["Ga", 0.1664, 0.6665, 0.057], ["Ga", 0.3325, 0.9997, 0.0575], ["Ga", 0.1664, 0.1663, 0.0565], ["Ga", 0.3341, 0.4994, 0.0573], ["Ga", 0.5008, 0.8333, 0.0579], ["Ga", 0.4997, 0.3326, 0.0564], ["Ga", 0.6665, 0.6669, 0.0567], ["Ga", 0.8341, 0.0004, 0.0569], ["Ga", 0.6683, 0.1685, 0.0563], ["Ga", 0.8319, 0.4994, 0.0557], ["Ga", 0.9991, 0.8327, 0.0565], ["Ga", 0.9999, 0.3338, 0.057], ["N", 0.0, 0.5, 0.071], ["N", 0.1667, 0.8333, 0.071], ["N", 0.0, 0.0, 0.071], ["N", 0.1667, 0.3333, 0.071], ["N", 0.3333, 0.6667, 0.071], ["N", 0.3333, 0.1667, 0.071], ["N", 0.5, 0.5, 0.071], ["N", 0.6667, 0.8333, 0.071], ["N", 0.5, 0.0, 0.071], ["N", 0.6667, 0.3333, 0.071], ["N", 0.8333, 0.6667, 0.071], ["N", 0.8333, 0.1667, 0.071], ["Ga", 0.0, 0.5, 0.1139], ["Ga", 0.1667, 0.8333, 0.1139], ["Ga", 0.0, 0.0, 0.1139], ["Ga", 0.1667, 0.3333, 0.1139], ["Ga", 0.3333, 0.6667, 0.1139], ["Ga", 0.3333, 0.1667, 0.1139], ["Ga", 0.5, 0.5, 0.1139], ["Ga", 0.6667, 0.8333, 0.1139], ["Ga", 0.5, 0.0, 0.1139], ["Ga", 0.6667, 0.3333, 0.1139], ["Ga", 0.8333, 0.6667, 0.1139], ["Ga", 0.8333, 0.1667, 0.1139], ["N", 0.1667, 0.6667, 0.1279], ["N", 0.3333, 1.0, 0.1279], ["N", 0.1667, 0.1667, 0.1279], ["N", 0.3333, 0.5, 0.1279], ["N", 0.5, 0.8333, 0.1279], ["N", 0.5, 0.3333, 0.1279], ["N", 0.6667, 0.6667, 0.1279], ["N", 0.8333, 1.0, 0.1279], ["N", 0.6667, 0.1667, 0.1279], ["N", 0.8333, 0.5, 0.1279], ["N", 0.0, 0.8333, 0.1279], ["N", 1.0, 0.3333, 0.1279], ["Ga", 0.1667, 0.6667, 0.1708], ["Ga", 0.3333, 1.0, 0.1708], ["Ga", 0.1667, 0.1667, 0.1708], ["Ga", 0.3333, 0.5, 0.1708], ["Ga", 0.5, 0.8333, 0.1708], ["Ga", 0.5, 0.3333, 0.1708], ["Ga", 0.6667, 0.6667, 0.1708], ["Ga", 0.8333, 1.0, 0.1708], ["Ga", 0.6667, 0.1667, 0.1708], ["Ga", 0.8333, 0.5, 0.1708], ["Ga", 0.0, 0.8333, 0.1708], ["Ga", 1.0, 0.3333, 0.1708], ["N", 0.0, 0.5, 0.1848], ["N", 0.1667, 0.8333, 0.1848], ["N", 0.0, 0.0, 0.1848], ["N", 0.1667, 0.3333, 0.1848], ["N", 0.3333, 0.6667, 0.1848], ["N", 0.3333, 0.1667, 0.1848], ["N", 0.5, 0.5, 0.1848], ["N", 0.6667, 0.8333, 0.1848], ["N", 0.5, 0.0, 0.1848], ["N", 0.6667, 0.3333, 0.1848], ["N", 0.8333, 0.6667, 0.1848], ["N", 0.8333, 0.1667, 0.1848], ["Ga", 0.0, 0.5, 0.2277], ["Ga", 0.1667, 0.8333, 0.2277], ["Ga", 0.0, 0.0, 0.2277], ["Ga", 0.1667, 0.3333, 0.2277], ["Ga", 0.3333, 0.6667, 0.2277], ["Ga", 0.3333, 0.1667, 0.2277], ["Ga", 0.5, 0.5, 0.2277], ["Ga", 0.6667, 0.8333, 0.2277], ["Ga", 0.5, 0.0, 0.2277], ["Ga", 0.6667, 0.3333, 0.2277], ["Ga", 0.8333, 0.6667, 0.2277], ["Ga", 0.8333, 0.1667, 0.2277], ["N", 0.1667, 0.6667, 0.2418], ["N", 0.3333, 1.0, 0.2418], ["N", 0.1667, 0.1667, 0.2418], ["N", 0.3333, 0.5, 0.2418], ["N", 0.5, 0.8333, 0.2418], ["N", 0.5, 0.3333, 0.2418], ["N", 0.6667, 0.6667, 0.2418], ["N", 0.8333, 1.0, 0.2418], ["N", 0.6667, 0.1667, 0.2418], ["N", 0.8333, 0.5, 0.2418], ["N", 0.0, 0.8333, 0.2418], ["N", 1.0, 0.3333, 0.2418], ["H", 0.3333, 1.0, 0.2641], ["H", 0.1667, 0.1667, 0.2641], ["H", 0.3333, 0.5, 0.2641], ["H", 0.5, 0.8333, 0.2641], ["H", 0.6667, 0.6667, 0.2641], ["H", 0.6667, 0.1667, 0.2641], ["H", 0.8333, 0.5, 0.2641], ["H", 0.0, 0.8333, 0.2641], ["H", 1.0, 0.3333, 0.2641], ["O", 0.8182, 0.8537, 0.9085], ["Al", 0.6279, 0.8382, 0.7174], ["O", 0.5956, 0.0148, 0.8041], ["O", 0.9306, 0.3787, 0.797], ["Al", 0.5655, 0.9981, 0.8948], ["O", 0.1747, 0.6525, 0.8008], ["Al", 0.4635, 0.1135, 0.945], ["Al", 0.1555, 0.1105, 0.8761], ["Al", 0.6743, 0.614, 0.6769], ["O", 0.9959, 0.7751, 0.7042], ["O", 0.4697, 0.7461, 0.8134], ["O", 0.3309, 0.9242, 0.8105], ["O", 0.383, 0.175, 0.6534], ["O", 0.1521, 0.8772, 0.6526], ["Al", 0.8458, 0.0252, 0.6723], ["Mg", 0.0901, 0.2906, 0.8462], ["Al", 0.0139, 0.5526, 0.7832], ["O", 0.9027, 0.456, 0.8946], ["O", 0.4544, 0.3304, 0.9033], ["Al", 0.507, 0.8403, 0.9486], ["O", 0.0093, 0.5014, 0.9586], ["O", 0.244, 0.287, 0.8676], ["O", 0.7926, 0.4943, 0.8448], ["O", 0.1581, 0.4342, 0.7056], ["Al", 0.1993, 0.6501, 0.8389], ["O", 0.3752, 0.2018, 0.8048], ["Al", 0.0753, 0.4933, 0.8904], ["Al", 0.1075, 0.9684, 0.7658], ["Al", 0.9306, 0.6699, 0.8357], ["O", 0.9942, 0.7339, 0.9166], ["O", 0.3905, 0.5247, 0.7586], ["Al", 0.4637, 0.8998, 0.8296], ["Al", 0.3208, 0.0055, 0.6684], ["O", 0.1019, 0.9605, 0.8029], ["Al", 0.8514, 0.8938, 0.8701], ["Al", 0.2621, 0.0351, 0.8195], ["O", 0.002, 0.4793, 0.6557], ["O", 0.5269, 0.2015, 0.7049], ["O", 0.4873, 0.9824, 0.9631], ["O", 0.4298, 0.0769, 0.7542], ["O", 0.1778, 0.3788, 0.9612], ["O", 0.6289, 0.4697, 0.6996], ["O", 0.5276, 0.9308, 0.707], ["Al", 0.5186, 0.3212, 0.6767], ["O", 0.2715, 0.9922, 0.705], ["Al", 0.6906, 0.0156, 0.7742], ["O", 0.0422, 0.1454, 0.6955], ["O", 0.849, 0.2541, 0.8486], ["O", 0.8486, 0.0833, 0.7944], ["Al", 0.3646, 0.1702, 0.7291], ["Mg", 0.7451, 0.0503, 0.8341], ["Al", 0.5476, 0.0743, 0.727], ["Al", 0.5769, 0.695, 0.8332], ["O", 0.9163, 0.787, 0.8586], ["O", 0.7429, 0.0958, 0.9059], ["Al", 0.3416, 0.5083, 0.9467], ["O", 0.6949, 0.1357, 0.7483], ["O", 0.5062, 0.835, 0.9113], ["Al", 0.9991, 0.3788, 0.7278], ["O", 0.467, 0.6836, 0.7037], ["Mg", 0.2948, 0.3089, 0.7821], ["O", 0.4259, 0.9378, 0.6553], ["Al", 0.014, 0.3439, 0.9451], ["O", 0.9503, 0.9213, 0.7455], ["O", 0.1546, 0.8226, 0.96], ["O", 0.796, 0.9956, 0.7096], ["O", 0.7898, 0.6505, 0.9601], ["O", 0.0778, 0.6892, 0.8535], ["O", 0.9605, 0.967, 0.6545], ["Al", 0.8288, 0.7134, 0.9241], ["O", 0.8854, 0.1872, 0.9606], ["O", 0.667, 0.333, 0.798], ["O", 0.855, 0.3585, 0.7074], ["O", 0.0648, 0.531, 0.7481], ["O", 0.2122, 0.139, 0.7506], ["Al", 0.8172, 0.2603, 0.888], ["O", 0.7051, 0.5436, 0.9091], ["O", 0.378, 0.6723, 0.9627], ["O", 0.8321, 0.6803, 0.6547], ["O", 0.1895, 0.374, 0.6555], ["Al", 0.5687, 0.42, 0.933], ["O", 0.486, 0.5772, 0.8617], ["O", 0.4778, 0.4756, 0.9587], ["Al", 0.9857, 0.83, 0.6684], ["O", 0.5364, 0.4892, 0.6535], ["Mg", 0.4559, 0.17, 0.8781], ["O", 0.1835, 0.6374, 0.9122], ["Al", 0.9581, 0.0762, 0.7292], ["O", 0.1588, 0.8365, 0.7552], ["Al", 0.1665, 0.8135, 0.7168], ["Al", 0.3905, 0.4263, 0.883], ["Al", 0.1391, 0.9718, 0.9435], ["Al", 0.5078, 0.218, 0.7811], ["O", 0.6599, 0.2795, 0.8828], ["Al", 0.8368, 0.3312, 0.6699], ["Al", 0.8562, 0.7459, 0.7302], ["O", 0.5937, 0.2942, 0.9558], ["Mg", 0.3832, 0.6765, 0.8872], ["Al", 0.0805, 0.6656, 0.937], ["O", 0.9931, 0.2371, 0.7474], ["O", 0.6085, 0.631, 0.8], ["Mg", 0.8274, 0.0068, 0.9344], ["O", 0.9168, 0.6245, 0.7985], ["O", 0.9866, 0.0712, 0.8648], ["O", 0.6397, 0.8443, 0.7571], ["O", 0.5028, 0.3324, 0.7525], ["Al", 0.1718, 0.5285, 0.672], ["O", 0.1368, 0.2966, 0.8041], ["O", 0.6699, 0.8765, 0.9619], ["Al", 0.9814, 0.2501, 0.7869], ["O", 0.3521, 0.3039, 0.7016], ["Mg", 0.7073, 0.3962, 0.7285], ["O", 0.6852, 0.882, 0.6559], ["O", 0.4515, 0.0535, 0.9102], ["O", 0.151, 0.49, 0.8571], ["O", 0.7266, 0.7389, 0.7058], ["O", 0.3224, 0.6583, 0.6537], ["Al", 0.413, 0.7931, 0.6825], ["Al", 0.4934, 0.6956, 0.7775], ["O", 0.0022, 0.987, 0.9595], ["O", 0.3484, 0.7739, 0.8565], ["Mg", 0.1045, 0.8386, 0.8805], ["Mg", 0.29, 0.6059, 0.7338], ["O", 0.3766, 0.7618, 0.7603], ["O", 0.1476, 0.012, 0.907], ["O", 0.2589, 0.0459, 0.858], ["O", 0.3439, 0.5096, 0.9099], ["Mg", 0.4897, 0.4798, 0.7289], ["O", 0.5628, 0.0225, 0.8577], ["Mg", 0.7124, 0.5397, 0.7878], ["Al", 0.1961, 0.2992, 0.6897], ["Al", 0.7962, 0.3509, 0.8236], ["O", 0.2309, 0.7122, 0.699], ["Al", 0.2768, 0.8123, 0.7798], ["O", 0.3085, 0.1061, 0.9598], ["O", 0.8449, 0.1798, 0.6562], ["O", 0.7853, 0.5855, 0.7474], ["Al", 0.7559, 0.4606, 0.8825], ["O", 0.0104, 0.323, 0.9072], ["O", 0.7068, 0.8593, 0.8484], ["O", 0.6853, 0.3311, 0.6556]]}, "definitions": "The barrier for holes is the channel's valence edge less the insulator's, and that for electrons is the insulator's conduction edge less the channel's. By our own rule, the glass's valence edge passes over one filled level for every 20 anions, which in oxides usually puts it 0.2 to 0.7 eV under the highest, and with nitrogen can put it further. Its conduction edge passes over up to as many empty levels that are spread over fewer than ten atoms.", "run_times": ["r²SCAN and HSE06 on the channel's crystal (4 atoms): 11 s on 16 vCPUs (Intel Xeon).", "melt, quench and vibrations of the glass with PET-MAD, 6 runs (120 atoms): 1,024 to 1,135 s each on 4 vCPUs (Intel Xeon).", "r²SCAN relaxation of the glass in the DFT code, 6 runs (120 atoms): 125 to 513 s each on 16 vCPUs (AMD EPYC, Intel Xeon).", "levels of the glass in the DFT code, once with HSE06 and twice with dielectric-dependent PBE0, 6 runs (120 atoms): 179 to 343 s each on 16 vCPUs (AMD EPYC, Intel Xeon).", "melt and quench of the insulator on the channel with PET-MAD, 10 runs (309 atoms): 1,320 to 1,928 s each on 16 vCPUs (AMD EPYC).", "r²SCAN relaxation of the stack in the DFT code, 10 runs (399 atoms): 326 to 770 s each on 16 vCPUs (AMD EPYC, Intel Xeon)."]}